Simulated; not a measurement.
{"formula": "ZrO2", "space_group": "Pbca", "property": "point defect", "of": {"defect": "F on O's site", "site": ["O", "8c", 0.1277, 0.7104, 0.3742]}, "method": {"name": "HSE06 supercell at one k-point, with the atoms held where r²SCAN left them after a search in PBEsol, and corrected for its size", "program": "VASP 6.6.1, with our DFT code for the band gap and the permittivities, and pydefect 0.10.1 for the correction"}, "notes": ["Charges from +1 to −1 were calculated, in a supercell of 96 atoms whose images lie 10.5 Å apart. There, at one mean-value k-point, away from Γ, VASP relaxed eleven defect structures with PBEsol, and then, with r²SCAN, the best at each charge that the defect held. A relaxation stops, often at its first step in the second functional, once it is predicted to gain under 4 meV more in the first or 8 meV in the second, and that gain is counted. One that runs out of steps may have up to 50 meV left. The size correction (after Kumagai and Oba) uses a static permittivity of 22 to 28 by axis. Of two sites it is on the one that is lowest at a charge of +1, by 0.43 eV in PBEsol. Its other charges were started only there, and on another site its levels may differ.", "Only the nearest neighbours are listed, so longer bonds may be left out.", "The remaining notes are on the crystal's structure and ground state.", "The gap in r²SCAN is typically 20 to 30% too narrow, by our tests."], "caution": "Some of these results are doubtful; see the notes after them.", "values": {"host_band_gap_eV": 5.38, "stable_charges": [1, 0], "further_charges_may_be_stable": true, "transition_levels": [{"charges": "+1/0", "above_valence_band_eV": null, "below_conduction_band_eV": null}]}, "structure": {"cell": {"a": 5.099, "b": 10.092, "c": 5.27}, "sites": [["Zr", "8c", 0.247, 0.1156, 0.0342], ["O", "8c", 0.0021, 0.0222, 0.7388], ["O", "8c", 0.1277, 0.7104, 0.3742]], "relaxed_in": "r²SCAN", "starting_structure": "a calculated one from the Materials Project"}, "ground_state": {"method": "r²SCAN", "program": "our DFT code", "energy_above_hull_meV_per_atom": 13, "magnetic_order": "none"}, "notes_on_the_results": {"notes": ["VASP then ran HSE06 on two of the defect's structures and on the perfect cell, with the atoms held. Those are the states that were stable in r²SCAN or might become so, and the hybrid hasn't tested any other charge. The valence-band top is the perfect cell's highest level, moved by r²SCAN's step from its k-point to the true top, and the gap of 5.4 eV is HSE06's by our DFT code.", "As the Fermi level rises through the gap, the defect's charge goes from +1 to 0. (+1/0) isn't settled: at a charge of 0, the study in r²SCAN, with self-interaction taken out, traps its electron, and the hybrid binds it less than that study does, and by under 0.6 eV if at all, on a structure from that study. It isn't known whether the defect can turn negative.", "Counting from the valence-band top, the study from r²SCAN's energies, in the same gap, has (+1/0) at 5.02 eV. That study's energy at a charge of 0 isn't plain r²SCAN's, whose self-interaction tends to spread a carrier. The trapped electron's energy is taken from its orbital, as calculated in the same structure without that carrier. Not all of that study's levels are settled.", "At a charge of +1, it has 3 Zr at 2.17 to 2.34 Å and 1 O at 2.49 Å, where O had 3 Zr at 2.05 to 2.19 Å and 1 O at 2.54 Å.", "With self-interaction taken out, the study in r²SCAN traps an electron 0.36 eV from the conduction-band bottom, at a charge of 0. Methods can differ by half an eV or more on such a carrier, even on one structure.", "At a charge of −1 the extra electrons spread widely from each of the search's usual starting structures that settled in PBEsol, whose conduction band lies too low. So four distorted starting structures were relaxed again at a k-point where that band lies 0.28 eV higher. None gave a settled structure with those electrons localised in the gap. A DX centre isn't ruled out.", "These further numbers aren't settled. A state at a charge of 0 isn't counted, since a carrier is bound less than in r²SCAN with its self-interaction taken out. If it is counted, then by HSE06's own states, at +1 and 0, (+1/0) lies 0.13 eV below the conduction-band bottom. The energy of so spread an electron depends on the cell. At its one k-point, the perfect crystal's lowest empty level lies 0.10 eV above the conduction-band bottom, and the electron gains up to 0.12 eV by exchange with itself.", "No starting structure put a second electron into the first one's distortion, so a state with two may lie lower than any here, which would deepen its level or add one.", "HSE06 often makes so wide a gap too narrow, by a few tenths of an eV or, in the widest, by over 2 eV, so levels may lie further from one edge or both than is given, and one just inside the true gap may be missed.", "The remaining notes are on the crystal's structure and ground state.", "The crystal lies 13 meV per atom above another structure of this formula, a measured one (COD 2300296) in space group P2_1/c."], "on_the_method": {"known_error": "Twenty donors' levels were 0.13 eV from measured ones on average, but the eight deeper than 0.1 eV were 0.3 off and the worst 1.2."}}, "run_times": {"this_property": ["Our DFT code, r²SCAN single point (24 atoms, 48 k-points): 15 s on 4 vCPUs (AMD EPYC).", "Our DFT code, HSE06 single point with band energies (24 atoms, 18 k-points, bands at 3 k-points): 66 s on 16 vCPUs (AMD EPYC).", "Our DFT code, r²SCAN single point with band energies (24 atoms, 64 k-points, bands at 4 k-points): 18 s on 4 vCPUs (AMD EPYC).", "Our DFT code, r²SCAN DFPT Γ-point phonons, permittivity and Born charges with their ground state (24 atoms, 48 k-points, further k-points of its own for the field's response): 71 s on 16 vCPUs (AMD EPYC).", "pydefect, finite-size charge corrections, 18 runs: 2 to 3 s each on 4 vCPUs (AMD EPYC), summing to 39 s.", "Its runs, timed or not, include those on the perfect crystal, and the semilocal search for the defect's structures."]}}